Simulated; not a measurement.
{"formula": "CoTeSe", "space_group": "P2_13", "property": "magnetic ground state among collinear orders", "method": {"name": "r²SCAN", "program": "dft", "known_error": "On metals of V to Ni other than oxides and halides in our tests, it told rightly whether a magnet has a net moment or is an antiferromagnet in 82 of 96, made strong magnets' net moments 14% too large on average, and gave moments to 13 of 22 that have no magnetic order. Its competing phases and elements may have used any of our builds. Put on one zero, their energies agreed within 0.13 meV per atom in nine of ten, but about one magnetic run in fifty ended in another state."}, "notes": ["The moments are spins alone, and a site's is that within a sphere whose radius is about 0.4 of its atom's shortest bond.", "The values with spin–orbit coupling rest on a further run, with no atom moved and the spins started along c. All the others leave it out.", "The polarisation is averaged over about 0.1 eV.", "Moments that are too large can reverse the polarisation's sign, as they do in iron.", "In our tests r²SCAN made most magnetic metals' net moments too large, a few by over half. A weak moment can be several times too large, and even a large one may not be real.", "Without a U, r²SCAN can turn an insulating sulfide or selenide with moments into a metal, as r²SCAN did GaV₄S₈ in our tests, though most such metals had no gap in HSE06 either."], "caution": "Some of these results are doubtful; see the notes after them.", "values": {"magnetic_order": "ferromagnetic", "kind_of_order_is_decided_in_this_method": true, "net_moment_μB_per_formula_unit": 0.99, "magnetisation_T": 0.2, "site_moments_μB": {"Co": 1.14, "Te": -0.05}, "spin_polarisation_at_fermi_level_percent": 94, "with_spin_orbit": {"sizes_of_spin_moments_μB": {"Co": 1.14}, "net_spin_moment_μB_per_formula_unit": 1.0}, "without_it_on_the_same_k_points": {"sizes_of_spin_moments_μB": {"Co": 1.14}, "net_spin_moment_μB_per_formula_unit": 1.0}, "list_of_orders": [{"order": "parallel spins", "energy_meV_per_magnetic_atom": 0}, {"order": "spins opposed in 1/4 of the Co–Co pairs at 4.28 Å and half at 6.14 Å", "energy_meV_per_magnetic_atom": 53}, {"order": "spins opposed in 1/3 of the Co–Co pairs at 4.28 Å and 1/3 at 6.14 Å", "energy_meV_per_magnetic_atom": 64}, {"order": "spins opposed in 2/3 of the Co–Co pairs at 4.28 Å and 1/3 at 6.14 Å", "energy_meV_per_magnetic_atom": 76}]}, "structure": {"cell": {"a": 6.14}, "sites": [["Co", "4a", 0.0077, 0.0077, 0.0077], ["Te", "4a", 0.3737, 0.3737, 0.3737], ["Se", "4a", 0.6219, 0.6219, 0.6219]], "relaxed_in": "r²SCAN", "starting_structure": "a calculated one from the Alexandria database"}, "ground_state": {"method": "r²SCAN", "program": "dft", "energy_above_hull_meV_per_atom": 22}, "notes_on_the_results": {"notes": ["By their coarse meshes of k-points, the list's energies can be several meV off.", "This is the lowest state found from 15 collinear starts. The list's distances and energies, per Co, are from rougher runs with fewer k-points, on the structure relaxed from parallel spins. With the two compared states relaxed and with the full k-points, the best other state of short period (spins opposed in half of the pairs at 4.28 Å and all at 6.14 Å) lies 103 meV per Co higher. An order that turns over less often, as with two layers up and two down, or unevenly, as with one spin in four, lies closer to parallel spins, at +53 meV per Co in the rougher runs, but isn't counted as the best other state. At least one more order whose period is longer than the shortest in its direction lies closer too, and isn't counted either. The list leaves out further states, from +85 up.", "The Co ions lie on a symmetry axis and, by a rough count from the net moment, may have their d level partly filled, and no run started from a Jahn–Teller distortion that alternates from ion to ion. So r²SCAN could have missed a gap that needs such a distortion, or an order of the orbitals or charges.", "It isn't a half-metal: the minority spin has a gap of 0.72 eV, but the Fermi level lies 0.17 eV above it."]}}